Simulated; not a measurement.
{"formula": "ZnSO4·7H2O", "space_group": "P2_12_12_1", "property": "the elastic constants, and the bulk, shear and Young's moduli, in a hybrid", "method": {"name": "small strains in a hybrid, starting from the crystal as relaxed in r²SCANh", "program": "dft", "run_in": "r²SCANh", "as_run": ["The DFT code strained the relaxed crystal in r²SCANh. Its stresses are corrected for a coarse k-mesh by runs of r²SCAN."], "in_general": "The crystal is strained slightly along each independent direction, in the hybrid that relaxed it and its own magnetic order. Each cell's atoms are relaxed on a coarse k-mesh, and r²SCAN's change of stress on a fine one corrects for that, except in a magnetic or correlated insulator, or where a strain nearly closes r²SCAN's gap. The moduli are Hill's means at 0 K. The DFT code relaxes the crystal and each strained cell's atoms, and gives the stresses. Our own scripts combine them and fit the constants."}, "notes": ["The DFT code strained the relaxed crystal in r²SCANh. Its stresses are corrected for a coarse k-mesh by runs of r²SCAN."], "structure": {"cell": {"a": 6.71, "b": 11.805, "c": 11.974}, "sites": [["Zn", "4a", 0.0398, 0.0818, 0.3959], ["H", "4a", -0.0107, 0.5187, 0.3668], ["H", "4a", 0.0197, 0.8961, 0.5267], ["H", "4a", 0.026, 0.6366, 0.8888], ["H", "4a", 0.049, 0.5664, 0.483], ["H", "4a", 0.1033, 0.268, 0.2805], ["H", "4a", 0.1293, 0.7658, 0.1962], ["H", "4a", 0.0955, 0.9042, -0.0019], ["H", "4a", 0.2249, 0.5821, 0.9386], ["H", "4a", 0.1672, 0.7795, 0.9671], ["H", "4a", 0.1995, 0.8798, 0.4454], ["H", "4a", 0.1893, 0.4209, 0.7235], ["H", "4a", 0.1982, 0.9192, 0.7259], ["H", "4a", 0.2437, 0.5443, 0.682], ["H", "4a", 0.2533, 0.9542, 0.2472], ["S", "4a", 0.0037, 0.2214, 0.8208], ["O", "4a", 0.0003, 0.2426, 0.3326], ["O", "4a", 0.0161, 0.3466, 0.8228], ["O", "4a", 0.0633, 0.5008, 0.4345], ["O", "4a", 0.0687, 0.1746, 0.9282], ["O", "4a", 0.0723, 0.9195, 0.4548], ["O", "4a", 0.1086, 0.6298, 0.9554], ["O", "4a", 0.1353, 0.1778, 0.7299], ["O", "4a", 0.2021, 0.6858, 0.7028], ["O", "4a", 0.1924, 0.0297, 0.246], ["O", "4a", 0.1943, 0.8597, 0.957], ["O", "4a", 0.2351, 0.5367, 0.1684]], "relaxed_in": "r²SCANh", "starting_structure": "a measured one from the Crystallography Open Database"}, "values": {"bulk_modulus_in_GPa": 27, "shear_modulus_in_GPa": 11, "Young's_modulus_in_GPa": 30}, "notes_on_the_results": {"notes": ["Elastic constants in GPa (atoms relaxed under strains of about 1%, x along a and y in the plane of a and b): C₁₁ = 39.5, C₁₂ = 22.4, C₁₃ = 21.7, C₂₂ = 42.8, C₂₃ = 20.5, C₃₃ = 36.0, C₄₄ = 11.7, C₅₅ = 10.9, C₆₆ = 19.1.", "A polycrystal, by Hill's mean: bulk modulus 27.4 GPa, shear modulus 11.4 GPa, Young's modulus 30.1 GPa, Poisson's ratio 0.32.", "Held at r²SCANh's lattice and not its own, and with its atoms relaxed, r²SCAN gives a bulk modulus of 27.7 GPa and a shear modulus of 11.3 GPa."]}, "run_times": {"this_calculation": ["r²SCAN relaxation in a fixed cell for the elastic constants, 7 runs (108 atoms, 24 k-points, 6 steps): 78 s to 2.9 min each on 16 vCPUs, summing to 12 min.", "r²SCANh relaxation in a fixed cell for the elastic constants, 6 runs (108 atoms, 2 k-points): from 23 s to 53 s (both of those: 4 steps) on 16 vCPUs, summing to 3.8 min.", "r²SCAN single point for the elastic constants, 6 runs (108 atoms, 2 k-points): 15 to 16 s each on 4 vCPUs (AMD EPYC), summing to 94 s.", "r²SCAN single point for the elastic constants, 6 runs (108 atoms, 24 k-points): 23 to 45 s each on 16 vCPUs, summing to 3.1 min.", "Together these used 5.3 vCPU-hours."]}}